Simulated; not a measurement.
{"material": "P4₂/mnm RuO₂(101) on P-3m1 Ta₂C(01-11)", "family": "joints between two conductors", "design": {"substrate": "Ta2C", "film": "RuO2", "fit": 1}, "method": "One abrupt interface between two stoichiometric slabs in vacuum, at 0 K, with the film strained to the substrate. Indices are on the axes of each space group's standard setting. Each crystal was relaxed beforehand in r²SCAN+rVV10 in VASP. The learned potential PET-MAD ranked its faces and endings, and with D3 chose the arrangement, and but for magnetic metals and some other magnets set the film's thinning and inner displacements and each slab's far face, which DFT holds as they are. r²SCAN+rVV10 in our DFT code (PAW, 480 eV, dipole correction) relaxed up to 6 Å on each side of the interface, and the same atoms of each slab alone, for up to three pairs of endings. The values are those of the pair with the highest work of separation less the cost of its two cuts, which is the potential's less what the bare slabs gain in DFT.", "check_against_measurements": {"summary": "The works were compared with published values for 30 pairs. The 6 pairs of solid elements, whose values rest on estimated surface energies, were 0.27 J/m² off (root mean square), but the 24 of a metal on a carbide, nitride or boride, mostly measured as liquid drops and then raised by 28% (the median by which the solid metals' calculated surface energies exceed their liquids' measured surface tensions), were 1.3 J/m² too high on average, and their differences hardly beat predicting none (1.15 against 1.26 J/m²). The work functions of 41 faces, nearly all of elements, were 0.31 eV off, and 0.11 eV too low on average. Works between other compounds, and the distance, are unchecked. About a fifth of the library was added after this comparison: most of its magnets, ordered alloys and semimetals, every crystal of over 24 atoms, and those with Pr, Nd or a noble gas.", "properties": {"work of separation": {"bar": "missed, with an error in a change of 1.18 J/m², against a bar of 0.45 and 1.44 for predicting no change", "least_change_taken_as_resolved": "1.45 J/m²"}, "contact potential": {"bar": "missed, with an error in a change of 0.41 eV, against a bar of 0.30 and 0.82 for predicting no change", "least_change_taken_as_resolved": "0.45 eV"}}}, "warnings": ["Nothing tests how far the two crystals would react in time, or whether this interface could be grown. Other faces, endings or oxygen contents can give very different values."], "substrate": {"formula": "Ta2C", "space_group": "P-3m1", "lattice_lengths_A": [3.103, 3.103, 4.935], "face": "(01-11)", "cells_in_the_ending": 1, "outer_planes_before_relaxing": "TaC, Ta at 0.4 Å, TaC at 2.5 Å, Ta at 2.7 Å", "on_the_relaxed_bare_face": "each element's outermost atom lies at a depth of 0.0 Å for C and 0.1 Å for Ta", "bare_work_function_eV": 4.58}, "film": {"formula": "RuO2", "space_group": "P4_2/mnm", "lattice_lengths_A": [4.469, 4.469, 3.11], "face": "(101)", "cells_in_the_ending": 1, "outer_planes_before_relaxing": "O₂, Ru₂ at 0.8 Å, O₂ at 1.6 Å, O₂ at 2.6 Å", "on_the_relaxed_bare_face": "each element's outermost atom lies at a depth of 0.0 Å for O and 0.7 Å for Ru", "note": "The lattice lengths are the unstrained crystal's, and the bare levels the strained film's.", "bare_work_function_eV": 5.24}, "fit": "2 cells of RuO₂(101) on 3 of Ta₂C(01-11), with [1-1-1] along [10-1-1], in 52.3 Å² and 105 atoms; the film is strained by +4.2% and +3.2% in the plane and −2.9% along its normal", "values": {"work_of_separation_J_per_m2": 3.81, "shortest_distance_across_A": 1.89, "contact_potential_eV": 0.67}, "standard_errors": {}, "definitions": {"work_of_separation_J_per_m2": "The energy to part the interface into two relaxed slabs, with the film still strained.", "shortest_distance_across_A": "The shortest distance between an atom of the substrate and one of the film.", "contact_potential_eV": "The film's work function less the substrate's, on the bare faces that join."}, "search": ["the learned potential PET-MAD, with D3's dispersion, relaxed 32 placings, and has a work of separation of 4.07 J/m² for this one", "Ta₂C ends, before relaxing and in one cell of its face, in TaC, Ta at 0.4 Å, TaC at 2.5 Å, Ta at 2.7 Å", "RuO₂ ends, before relaxing and in one cell of its face, in O₂, Ru₂ at 0.8 Å, O₂ at 1.6 Å, O₂ at 2.6 Å"], "other_endings": [], "bonding": "shortest distance across 1.89 Å (O–Ta, the film's atom first); contacts within 1.17 times their covalent radii and 0.7 Å of both atoms' shortest: O–Ta 9.6 per nm² at 1.89–2.09 Å, Ru–C 1.9 per nm² at 2.29 Å, Ru–Ta 5.7 per nm² at 2.63–2.86 Å", "structure": {"cell_A": [[4.654, 5.619, 0.0], [-4.654, 5.619, 0.0], [0.0, 0.0, 35.84]], "symbols": "Ta C Ta Ta C Ta Ta C Ta Ta C Ta Ta C Ta Ta C Ta Ta C Ta Ta C Ta Ta C Ta Ta C Ta Ta C Ta Ta C Ta Ta C Ta Ta C Ta Ta C Ta O O Ru Ru O O O O Ru Ru O O O O Ru Ru O O O O Ru Ru O O O O Ru Ru O O O O Ru Ru O O O O Ru Ru O O O O Ru Ru O O O O Ru Ru O O O O Ru Ru O O", "substrate_atoms": 45, "positions_from_the_learned_potential_A": [[1.55, 6.68, 6.78], [-3.1, 5.23, 6.74], [-0.0, 9.36, 7.04], [-3.1, 5.38, 9.04], [-0.0, 9.48, 9.16], [1.55, 7.95, 9.34], [-0.0, 9.72, 11.34], [1.55, 8.19, 11.53], [-0.0, 6.66, 11.72], [1.56, 8.4, 13.74], [0.01, 6.88, 13.9], [0.02, 10.98, 14.04], [-0.0, 7.04, 16.07], [-1.52, 5.62, 16.03], [-3.08, 4.08, 16.39], [-1.55, 6.68, 6.78], [3.1, 5.23, 6.74], [1.55, 3.74, 7.04], [3.1, 5.38, 9.04], [1.55, 3.86, 9.16], [-1.55, 7.95, 9.34], [1.55, 4.1, 11.34], [-1.55, 8.19, 11.53], [-3.1, 6.66, 11.72], [-1.56, 8.41, 13.71], [-3.1, 6.89, 13.9], [1.56, 5.34, 14.07], [-3.12, 7.07, 16.23], [0.06, 11.15, 16.27], [3.15, 4.06, 16.39], [0.0, 1.06, 6.78], [0.0, 5.23, 6.74], [-1.55, 3.74, 7.04], [0.0, 5.38, 9.04], [-1.55, 3.86, 9.16], [-0.0, 2.33, 9.34], [-1.55, 4.1, 11.34], [-0.0, 2.57, 11.53], [3.1, 6.66, 11.72], [0.0, 2.78, 13.74], [3.1, 6.87, 13.9], [-1.56, 5.35, 13.99], [3.15, 6.98, 16.14], [1.48, 5.49, 16.25], [-0.09, 4.1, 16.48], [0.26, 4.89, 29.1], [0.54, 2.08, 29.1], [1.41, 3.58, 28.42], [-0.62, 0.77, 28.42], [-1.73, 2.5, 27.78], [-2.13, 5.31, 27.78], [0.13, 0.95, 26.68], [0.66, 3.76, 26.68], [-3.06, 5.41, 26.01], [-0.8, 2.6, 26.01], [-1.64, 4.27, 25.3], [2.43, 7.07, 25.29], [0.07, 2.78, 24.24], [-3.94, 5.58, 24.24], [-3.1, 7.27, 23.54], [-0.77, 4.46, 23.54], [3.02, 6.13, 22.84], [-2.23, 3.32, 22.84], [0.09, 4.62, 21.77], [0.69, 1.81, 21.77], [1.57, 3.49, 21.06], [3.85, 6.3, 21.09], [-1.61, 2.37, 20.4], [-2.2, 5.15, 20.36], [0.1, 0.82, 19.35], [0.74, 3.66, 19.29], [1.5, 5.36, 18.55], [-0.64, 2.46, 18.6], [-1.64, 4.08, 17.89], [2.45, 7.05, 17.96], [0.26, 10.51, 29.1], [0.54, 7.7, 29.1], [1.41, 9.2, 28.42], [-0.62, 6.39, 28.42], [-1.73, 8.12, 27.78], [2.52, 5.31, 27.78], [0.13, 6.57, 26.68], [0.66, 9.38, 26.68], [1.59, 5.41, 26.01], [-0.8, 8.22, 26.01], [3.01, 4.27, 25.3], [-2.22, 7.07, 25.29], [0.07, 8.39, 24.24], [0.72, 5.58, 24.24], [1.56, 7.27, 23.54], [-0.77, 10.08, 23.54], [-1.62, 6.13, 22.82], [2.42, 3.32, 22.84], [0.09, 10.24, 21.77], [0.71, 7.44, 21.76], [1.6, 9.09, 21.06], [-0.76, 6.31, 21.05], [-1.61, 7.98, 20.39], [2.31, 5.22, 20.42], [0.05, 6.46, 19.24], [0.77, 9.25, 19.29], [-3.13, 5.39, 18.67], [-0.68, 8.19, 18.59], [3.17, 4.35, 18.27], [-2.35, 7.14, 18.04]], "relaxed_positions_A": [[1.55, 6.68, 6.78], [-3.1, 5.23, 6.74], [-0.0, 9.36, 7.04], [-3.1, 5.38, 9.04], [-0.0, 9.48, 9.16], [1.55, 7.95, 9.34], [0.0, 9.72, 11.34], [1.55, 8.19, 11.53], [0.0, 6.66, 11.72], [1.56, 8.41, 13.74], [0.01, 6.88, 13.89], [0.01, 10.95, 14.02], [-0.03, 7.06, 16.05], [-1.52, 5.63, 16.02], [-3.08, 4.09, 16.4], [-1.55, 6.68, 6.78], [3.1, 5.23, 6.74], [1.55, 3.74, 7.04], [3.1, 5.38, 9.04], [1.55, 3.86, 9.16], [-1.55, 7.95, 9.34], [1.55, 4.1, 11.34], [-1.55, 8.19, 11.53], [-3.1, 6.66, 11.72], [-1.56, 8.41, 13.71], [-3.11, 6.89, 13.9], [1.56, 5.33, 14.07], [-3.13, 7.05, 16.21], [0.03, 11.14, 16.26], [3.14, 4.06, 16.37], [0.0, 1.06, 6.78], [0.0, 5.23, 6.74], [-1.55, 3.74, 7.04], [0.0, 5.38, 9.04], [-1.55, 3.86, 9.16], [-0.0, 2.33, 9.34], [-1.55, 4.1, 11.34], [0.0, 2.57, 11.53], [3.1, 6.66, 11.72], [-0.01, 2.8, 13.75], [3.1, 6.87, 13.89], [-1.56, 5.34, 13.98], [3.15, 7.01, 16.16], [1.46, 5.52, 16.26], [-0.1, 4.11, 16.46], [0.25, 4.93, 29.09], [0.53, 2.12, 29.1], [1.41, 3.62, 28.41], [-0.62, 0.81, 28.41], [-1.74, 2.54, 27.77], [-2.13, 5.35, 27.77], [0.13, 0.99, 26.68], [0.66, 3.8, 26.68], [-3.06, 5.45, 26.01], [-0.81, 2.64, 26.01], [-1.64, 4.3, 25.29], [2.43, 7.11, 25.29], [0.07, 2.81, 24.23], [-3.94, 5.62, 24.23], [-3.1, 7.31, 23.53], [-0.77, 4.5, 23.53], [3.01, 6.18, 22.85], [-2.23, 3.37, 22.85], [0.1, 4.67, 21.76], [0.67, 1.85, 21.77], [1.55, 3.54, 21.06], [3.85, 6.35, 21.08], [-1.64, 2.41, 20.42], [-2.17, 5.2, 20.36], [0.1, 0.87, 19.32], [0.73, 3.71, 19.27], [1.49, 5.4, 18.55], [-0.61, 2.51, 18.58], [-1.64, 4.1, 17.88], [2.47, 7.1, 17.97], [0.25, 10.55, 29.09], [0.53, 7.74, 29.1], [1.41, 9.24, 28.41], [-0.62, 6.43, 28.41], [-1.74, 8.16, 27.77], [2.52, 5.35, 27.77], [0.13, 6.61, 26.68], [0.66, 9.42, 26.68], [1.59, 5.45, 26.01], [-0.81, 8.26, 26.01], [3.01, 4.3, 25.29], [-2.23, 7.11, 25.29], [0.07, 8.43, 24.23], [0.71, 5.62, 24.23], [1.56, 7.31, 23.53], [-0.77, 10.12, 23.53], [-1.63, 6.18, 22.82], [2.42, 3.37, 22.83], [0.1, 10.29, 21.75], [0.69, 7.49, 21.76], [1.6, 9.15, 21.06], [-0.75, 6.37, 21.06], [-1.64, 8.02, 20.4], [2.32, 5.25, 20.41], [0.08, 6.53, 19.23], [0.78, 9.32, 19.28], [-3.14, 5.46, 18.65], [-0.65, 8.23, 18.58], [3.14, 4.35, 18.24], [-2.32, 7.24, 18.0]], "largest_force_eV_per_A": 0.066}, "run_times": ["structure search with the learned potential PET-MAD and D3 (105 atoms): 192 s on 16 vCPUs (AMD EPYC).", "r²SCAN+rVV10 relaxation of a slab in our DFT code, 3 runs (45 to 105 atoms): 33 to 126 s each on 16 vCPUs (Intel Xeon).", "r²SCAN+rVV10 single point of a slab in our DFT code, 3 runs (45 to 105 atoms): 78 to 263 s each on 16 vCPUs (AMD EPYC, Intel Xeon)."]}